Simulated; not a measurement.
{"formula": "MgZn4Ga", "space_group": "F-43m", "property": "plasma frequency and Fermi velocity", "method": {"name": "r²SCAN", "program": "The DFT code and BoltzTraP2 26.3.1", "known_error": "In our tests on 28 metals, its plasma frequencies missed the measured ones by 13% in the median and were mostly too high, most of all in the magnets Fe and FeSn, at 1.7 and 2.6 times the measured."}, "notes": ["BoltzTraP2 interpolated the bands from 455 irreducible k-points. The sums over the Fermi surface are at 300 K, without spin–orbit coupling. The plasma frequency is Drude's, unscreened. All electrons are taken to have one mean free path λ, which isn't calculated. Correlations that make electrons heavier are left out."], "values": {"plasma_frequency_eV": 8.1, "rms_fermi_velocity_1e5_m_per_s": 12.0, "resistivity_times_mean_free_path_1e-16_ohm_m2": 9.39}, "structure": {"cell": {"a": 7.282}, "sites": [["Mg", "4a", 0, 0, 0], ["Zn", "16e", 0.6254, 0.6254, 0.6254], ["Ga", "4c", 0.25, 0.25, 0.25]], "relaxed_in": "r²SCAN", "starting_structure": "a calculated one from the Alexandria database"}, "ground_state": {"method": "r²SCAN", "program": "dft", "energy_above_hull_meV_per_atom": 87, "magnetic_order": "none"}, "notes_on_the_results": {"notes": ["On their own k-mesh, these sums have 0.28 states per eV and atom at the Fermi level."]}, "run_times": {"this_property": ["r²SCAN single point with band energies, 6 runs (6 atoms, 8×8×8 k-mesh): from 10 s (bands at 35 k-points) to 37 s (bands at 320 k-points) on 4 vCPUs (AMD EPYC), summing to 2.2 min.", "r²SCAN single point with band energies (6 atoms, 8×8×8 k-mesh, bands at 455 k-points): 10 s on 16 vCPUs (AMD EPYC).", "BoltzTraP2, band interpolation and Boltzmann transport, 4 runs (6 atoms): from 9 s (4 bands, 35 irreducible k-points) to 13 s (5 bands, 455 irreducible k-points) on 4 vCPUs (Intel Xeon), summing to 41 s.", "Together these used 14 vCPU-minutes."]}}